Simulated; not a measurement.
{"formula": "C16H16N2", "space_group": "P2_1/c", "property": "orbital make-up of the electronic states", "method": {"name": "r²SCAN+rVV10, with Löwdin's projections of the states", "program": "our DFT code", "known_error": "In our tests on 61 crystals, our DFT code and VASP agreed within 0.05 eV on a centre and 1 point on a share nine times in ten, but another choice of orbitals often changes a share by 10 to 60% of itself, and typically moves a centre by 0.1 eV, or by 0.3 for an early metal's d and 0.7 for a metal's p."}, "notes": ["Our DFT code projects the states on free atoms' orbitals, made orthogonal by Löwdin's method, and our own script averages over energy, so counts and shares are approximate.", "A shell's centre is the mean energy of the middle 80% of its filled states, over all its element's atoms, and its marks are the means around their 10% and 90% points. Its count includes its share of the bonds, so a formally empty shell has one too.", "What a shell has below the lowest energy that is counted, as in the 2s bands of N, O and F, is left out, so its count can be short.", "Energies are from the valence-band top, and states are counted down to −12 eV. A shell may have gaps between its marks, so its centre is a mean and needn't be a level. Weight in a distant band can pull a mark far out, and the centre too.", "The shares of the highest filled and the lowest empty state are means over any states that are degenerate with them. Those within 0.3 eV can differ, since a flatter band nearby can outweigh that state.", "The rest of the states lies in shells that aren't named, such as most elements' outer s, or in no orbital, as between the atoms.", "The remaining notes are on the crystal's structure and ground state.", "In a crystal of molecules, the gap in r²SCAN+rVV10 was typically 35 to 45% narrower than by G₀W₀ in our tests."], "values": {"filled_shells": {"C 2p": {"electrons_per_atom": 2.9, "centre_eV": -4.61, "lower_mark_eV": -9.0, "upper_mark_eV": -1.1}, "H 1s": {"electrons_per_atom": 0.7, "centre_eV": -5.31, "lower_mark_eV": -9.3, "upper_mark_eV": -2.6}, "N 2p": {"electrons_per_atom": 3.3, "centre_eV": -3.74, "lower_mark_eV": -8.5, "upper_mark_eV": -0.2}}, "shares_within_0.3_eV_of_the_valence_band_top_percent": {"C 2p": 45, "N 2p": 42, "H 1s": 5, "the rest": 8}, "shares_within_0.3_eV_of_the_conduction_band_bottom_percent": {"C 2p": 81, "N 2p": 14, "H 1s": 2, "the rest": 3}, "shares_of_the_highest_filled_state_percent": {"C 2p": 70, "N 2p": 26, "H 1s": 2, "the rest": 2}, "shares_of_the_lowest_empty_state_percent": {"C 2p": 79, "N 2p": 16, "H 1s": 2, "the rest": 3}}, "structure": {"cell": {"a": 5.913, "b": 12.992, "c": 8.467, "beta": 103.34}, "sites": [["C", "4e", 0.0541, 0.2406, 0.5005], ["C", "4e", 0.0794, 0.0812, 0.3554], ["C", "4e", 0.1561, 0.5931, 0.2254], ["C", "4e", 0.1809, 0.1565, 0.4669], ["C", "4e", 0.1793, 0.7514, 0.0782], ["C", "4e", 0.2203, 0.5082, 0.8203], ["C", "4e", 0.2675, 0.5184, 0.3458], ["C", "4e", 0.2821, 0.6784, 0.191], ["H", "4e", 0.1371, 0.2024, 0.0886], ["H", "4e", 0.166, 0.5803, 0.8673], ["H", "4e", 0.2039, 0.5184, 0.6902], ["H", "4e", 0.1876, 0.0571, 0.8506], ["H", "4e", 0.281, 0.6846, 0.5506], ["H", "4e", 0.3632, 0.1494, 0.5275], ["H", "4e", 0.4038, 0.0039, 0.3753], ["H", "4e", 0.4632, 0.6853, 0.2537], ["N", "4e", 0.4594, 0.5402, 0.4481]], "relaxed_in": "r²SCAN+rVV10", "starting_structure": "a measured one from the Crystallography Open Database"}, "ground_state": {"method": "r²SCAN+rVV10", "program": "our DFT code", "energy_above_hull_meV_per_atom": 189, "magnetic_order": "none"}, "notes_on_the_results": {"notes": ["The remaining notes are on the crystal's structure and ground state.", "Its volume ends 9% smaller than in the measured structure from which it began. The calculation leaves out thermal and zero-point expansion."]}, "run_times": {"this_property": ["Our DFT code, r²SCAN+rVV10 single point with density of states (68 atoms, 45 k-points, 350-point k-mesh for the density of states): 60 s on 16 vCPUs (AMD EPYC)."]}}